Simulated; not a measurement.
{"formula": "NiO2", "space_group": "P-3m1", "property": "point defect", "of": {"defect": "F on O's site"}, "method": {"name": "DD-RSH-CAM supercell at one k-point, with the atoms held where r²SCAN+rVV10 left them after a search in PBEsol, and corrected for its size", "program": "VASP 6.6.1, with our DFT code for the band gap and the permittivities, and pydefect 0.10.1 for the correction", "known_error": "Seventeen donors' levels were 0.19 eV from measured ones on average, but the six deeper than 0.1 eV were 0.4 off and the worst 1.7."}, "notes": ["Charges from +1 to −1 were calculated, in a supercell of 72 atoms whose images lie 9.6 Å apart. There, at one mean-value k-point, away from Γ, VASP relaxed seven defect structures with PBEsol, and then, with r²SCAN+rVV10, the best at each charge that the defect held. A relaxation stops, often at its first step in the second functional, once it is predicted to gain under 4 meV more in the first or 8 meV in the second, and that gain is counted. One that runs out of steps may have up to 50 meV left. The size correction (after Kumagai and Oba) uses a static permittivity of 4.5 to 17.9 by axis.", "VASP then ran DD-RSH-CAM on three of the defect's structures and on the perfect cell, with the atoms held. Those are the states that were stable in r²SCAN or might become so, and the hybrid hasn't tested any other charge. The valence-band top is the perfect cell's highest level, moved by r²SCAN's step from its k-point to the true top, and the gap of 2.9 eV is DD-RSH-CAM's by our DFT code. DD-RSH-CAM's share of exact exchange falls from 100% at short range to 10% at long range, which is the inverse of the crystal's electronic permittivity, and is half way between at 0.3 Å. Where a band edge is made of d levels whose shell isn't full, DD-RSH-CAM's gap can be far too wide: by 1 to 3 eV in the monoxides from MnO to NiO (Liu et al., 2020, J. Phys.: Condens. Matter 32, 015502). In our tests it is 0.7 eV too wide in TiO₂, whose shell is empty, and in LiCoO₂, whose cobalt has no moment, it is 6.5 eV where HSE06 gives 4.2.", "The host's Ni may turn high-spin beside a defect, which wasn't sought, so lower states may have been missed.", "The remaining notes are on the crystal's structure and ground state.", "The gap in r²SCAN+rVV10 is typically 20 to 30% too narrow, by our tests."], "caution": "Some of these results are doubtful; see the notes after them.", "structure": {"cell": {"a": 2.772, "c": 4.335}, "sites": [["Ni", "1a", 0, 0, 0], ["O", "2d", "1/3", "2/3", 0.2168]], "relaxed_in": "r²SCAN+rVV10", "starting_structure": "a guess, made by putting other elements into another crystal's structure, and relaxing or resizing it with learned potentials"}, "values": {"stable_charges": null, "transition_levels": null}, "ground_state": {"method": "r²SCAN+rVV10", "program": "our DFT code", "energy_above_hull_meV_per_atom": 19, "magnetic_order": "none"}, "notes_on_the_results": {"notes": ["Its levels in DD-RSH-CAM aren't settled, since not every run finished soundly.", "Counting from the valence-band top, the study from r²SCAN+rVV10's energies, in HSE06's gap of 2.5 eV, has (+1/0) at 1.48 eV. That puts (+1/0) 1.00 eV below HSE06's conduction-band bottom.", "These further numbers aren't settled. DD-RSH-CAM has only a state at a charge of +1, and so no level.", "The remaining notes are on the crystal's structure and ground state.", "The crystal's relaxation began in space group C2/m with 3 atoms in the primitive cell, and ended within 0.03 Å of the higher symmetry of space group P-3m1."]}, "run_times": {"this_property": ["Our DFT code, r²SCAN DFPT permittivity and Born charges with their ground state (3 atoms, 726 k-points, 864-point k-mesh for the field's response in a reduced basis, 2,048-point k-mesh for the sum of the electric susceptibility): 34 s on 16 vCPUs (AMD EPYC).", "Our DFT code, RPA@r²SCAN dielectric matrix at one q-point with its ground state (3 atoms, 18 k-points, 259 empty bands, 150 eV screening cutoff): 3 s on 4 vCPUs (AMD EPYC).", "Our DFT code, DD-RSH-CAM single point (3 atoms, 600 k-points): 18 s on 16 vCPUs (AMD EPYC).", "Our DFT code, DD-RSH-CAM's screened stand-in single point with band energies (3 atoms, 600 k-points, bands at 7 k-points): 20 s on 16 vCPUs (AMD EPYC).", "Our DFT code, r²SCAN single point, 2 runs (3 atoms): 4 s (288 k-points) and 8 s (1,296 k-points) on 4 vCPUs (AMD EPYC).", "Our DFT code, r²SCAN single point with band energies, 4 runs (3 atoms): from 4 s (288 k-points, bands at 54 k-points) to 8 s (288 k-points, bands at 518 k-points) on 4 vCPUs (AMD EPYC), summing to 23 s.", "Our DFT code, HSE06 single point with band energies (3 atoms, 600 k-points, bands at 7 k-points): 34 s on 16 vCPUs (AMD EPYC).", "Our DFT code, r²SCAN DFPT Γ-point phonons, permittivity and Born charges with their ground state (3 atoms, 726 k-points, 864-point k-mesh for the field's response in a reduced basis, 2,048-point k-mesh for the sum of the electric susceptibility): 57 s on 16 vCPUs (AMD EPYC).", "pydefect, finite-size charge corrections, 8 runs: 2 to 3 s each on 4 vCPUs (AMD EPYC), summing to 17 s.", "Its runs, timed or not, include those on the perfect crystal, and the semilocal search for the defect's structures."]}}